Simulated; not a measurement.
{"formula": "Y2Rh3PtGa4", "space_group": "P-4m2", "property": "plasma frequency and Fermi velocity", "method": {"name": "r²SCAN", "program": "The DFT code and BoltzTraP2 26.3.1", "known_error": "In our tests on 28 metals, its plasma frequencies missed the measured ones by 13% in the median and were mostly too high, most of all in the magnets Fe and FeSn, at 1.7 and 2.6 times the measured."}, "notes": ["BoltzTraP2 interpolated the bands from 126 irreducible k-points. The sums over the Fermi surface are at 300 K, without spin–orbit coupling. The plasma frequency is Drude's, unscreened. All electrons are taken to have one mean free path λ, which isn't calculated. Correlations that make electrons heavier are left out."], "structure": {"cell": {"a": 4.175, "c": 10.212}, "sites": [["Y", "2g", 0, 0.5, 0.2453], ["Rh", "1a", 0, 0, 0], ["Rh", "2g", 0, 0.5, 0.6306], ["Pt", "1b", 0.5, 0.5, 0], ["Ga", "1c", 0.5, 0.5, 0.5], ["Ga", "1d", 0, 0, 0.5], ["Ga", "2g", 0, 0.5, 0.8677]], "relaxed_in": "r²SCAN", "starting_structure": "a calculated one from the Alexandria database"}, "values": {"plasma_frequency_eV": 4.5, "rms_fermi_velocity_1e5_m_per_s": 5.57, "resistivity_times_mean_free_path_1e-16_ohm_m2": 14.0, "lowest_plasma_frequency_eV": 3.74, "highest_plasma_frequency_eV": 4.83, "resistivity_times_mean_free_path_along_best_axis_1e-16_ohm_m2": 11.5, "resistivity_times_mean_free_path_along_worst_axis_1e-16_ohm_m2": 24.7}, "ground_state": {"method": "r²SCAN", "program": "dft", "energy_above_hull_meV_per_atom": 39, "magnetic_order": "none"}, "notes_on_the_results": {"notes": ["The plasma frequency is 4.83 eV in the ab plane and 3.74 along c, with a root mean square of 4.50. On their own k-mesh, these sums have 0.44 states per eV and atom at the Fermi level.", "The resistivity times λ is 11.5 × 10⁻¹⁶ Ω m² in the ab plane and 24.7 along c, with a harmonic mean of 14.0."]}, "run_times": {"this_property": ["r²SCAN single point with band energies (10 atoms, 256 k-points, bands at 50 k-points): 27 s on 4 vCPUs (AMD EPYC).", "r²SCAN single point with band energies, 2 runs (10 atoms, 256 k-points): 8 s (bands at 126 k-points) and 25 s (bands at 320 k-points) on 16 vCPUs (AMD EPYC).", "BoltzTraP2, band interpolation and Boltzmann transport, 2 runs (10 atoms, 9 bands): 5 s (50 irreducible k-points) and 6 s (126 irreducible k-points) on 4 vCPUs (AMD EPYC).", "Together these used 11 vCPU-minutes."]}}